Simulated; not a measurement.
{"formula": "La6RuIr2Pd", "space_group": "R3", "property": "relaxed structure and formation energy", "method": {"name": "r²SCAN", "program": "our DFT code", "known_error": "On alloys and other crystals with few anions or none in our tests, it missed measured formation enthalpies by 0.05 eV per atom and volumes by 1.5% on average. Its competing phases and elements may have used any of our builds. Put on one zero, their energies agreed within 0.13 meV per atom in nine of ten, but about one magnetic run in fifty ended in another state."}, "notes": ["A learned potential took the relaxation's first steps, and DFT finished it. No distortion of lower symmetry was looked for, except any that an order of spins or orbitals brings, so the crystal may be unstable against one.", "The values with spin–orbit coupling rest on a further run, with no atom moved. All the others leave it out. In our tests on six compounds, our DFT code and VASP differed by 0.01 eV per atom on average in the coupling's effect on the formation energy.", "The hull is built from a list of measured and predicted phases of these elements, in the same method. Most of those were relaxed by a learned potential and then loosely by DFT, which in a few left the potential's cell as it was.", "In our tests the cohesive energies of 22 transition metals missed by 0.4 eV per atom on average, and a compound carries its elements' errors in proportion.", "The states at the Fermi level are averaged over about 0.1 eV.", "A label such as La1 counts that element's sites, in the structure's order.", "Our list of phases has no other structure of this formula, so none was compared."], "structure": {"cell": {"a": 7.235, "c": 19.87}, "sites": [["La", "9b", -0.0014, 0.6537, 0], ["La", "9b", 0.0009, 0.3435, 0.1713], ["Ru", "3a", 0, 0, 0.5886], ["Ir", "3a", 0, 0, 0.2476], ["Ir", "3a", 0, 0, 0.752], ["Pd", "3a", 0, 0, 0.0884]], "relaxed_in": "r²SCAN", "before_relaxation": {"source": "a calculated one from the Alexandria database", "space_group": "R3", "cell": {"a": 7.249, "c": 19.897}, "sites": [["La", "9b", 0.0002, 0.6555, 0], ["La", "9b", 0.0009, 0.3445, 0.1712], ["Ru", "3a", 0, 0, 0.5878], ["Ir", "3a", 0, 0, 0.2478], ["Ir", "3a", 0, 0, 0.7515], ["Pd", "3a", 0, 0, 0.0883]]}}, "values": {"formation_energy_eV_per_atom": -0.603, "energy_above_hull_meV_per_atom": 39, "cohesive_energy_eV_per_atom": 5.43, "band_gap_eV": 0.0, "states_at_fermi_level_per_eV_per_atom": 0.47, "unenhanced_sommerfeld_coefficient_mJ_per_K2_per_mol_of_atoms": 1.12, "density_g_per_cm3": 7.88, "volume_Å3_per_atom": 30.02, "magnetic_order": "none", "formation_energy_with_spin_orbit_eV_per_atom": -0.583, "band_gap_with_spin_orbit_eV": 0.0, "states_at_fermi_level_with_spin_orbit_per_eV_per_atom": 0.48, "dimensions_of_bonding": 3, "is_polar": true, "nearest_neighbours_Å": {"La–Ru": 2.82, "La–Ir": 2.91, "La–Pd": 2.98}, "neighbours": {"La1": "1 Ru at 2.82 Å, 2 Ir at 2.91 and 2.92 Å, 1 Pd at 3.06 Å and 10 La at 3.99 to 4.22 Å", "La2": "1 Ru at 2.90 Å, 2 Ir at 2.91 and 2.93 Å, 1 Pd at 2.98 Å and 10 La at 3.99 to 4.22 Å", "Ru": "6 La (3 at 2.82 and 3 at 2.90 Å) and 1 Ir at 3.25 Å", "Ir1": "6 La (3 at 2.91 and 3 at 2.92 Å) and 1 Pd at 3.16 Å", "Ir2": "6 La (3 at 2.91 and 3 at 2.93 Å) and 1 Ru at 3.25 Å", "Pd": "6 La (3 at 2.98 and 3 at 3.06 Å) and 1 Ir at 3.16 Å"}, "lowest_mixture_of_other_formulas": [{"formula": "La5Ir3", "space_group": "P4/ncc", "share_of_atoms": 0.4, "formation_energy_eV_per_atom": -0.729, "structure_is_from": "the Materials Project"}, {"formula": "La2Ru", "space_group": "Pnma", "share_of_atoms": 0.3, "formation_energy_eV_per_atom": -0.319, "structure_is_from": "OQMD"}, {"formula": "La2IrPd", "space_group": "P2_1/m", "share_of_atoms": 0.2, "formation_energy_eV_per_atom": -0.851, "structure_is_from": "OQMD"}, {"formula": "LaPd", "space_group": "Cmcm", "share_of_atoms": 0.1, "formation_energy_eV_per_atom": -0.844, "structure_is_from": "the Materials Project"}], "energy_above_that_mixture_meV_per_atom": 39}, "notes_on_the_results": {"notes": ["The formation energy is relative to double hcp La, hcp Ru, fcc Ir and fcc Pd (ferromagnetic in r²SCAN, unlike the real metal; the moments lower that metal by about 10 meV per Pd atom).", "No lower state came from starting with parallel spins."]}, "run_times": {"relaxation_and_ground_state": ["The learned potential PET-MAD, first guess at the structure, which DFT may not use (10 atoms): 15 s on 4 vCPUs (AMD EPYC).", "Our DFT code, r²SCAN single point, 4 runs (10 atoms): from 17 s (5×5×5 k-mesh, light settings) to 45 s (50 k-points, spin-polarised) on 4 vCPUs (AMD EPYC), summing to 2.4 min.", "Our DFT code, r²SCAN single point (10 atoms, 7×7×7 k-mesh): 19 s on 16 vCPUs (AMD EPYC).", "Our DFT code, r²SCAN relaxation (10 atoms, 162 k-points, 5 steps): 17 s on 16 vCPUs (AMD EPYC).", "Our DFT code, r²SCAN single point with band energies (10 atoms, 196 k-points, bands at 145 k-points): 36 s on 16 vCPUs (AMD EPYC).", "Our DFT code, r²SCAN single point with density of states (10 atoms, 4×4×4 k-mesh, 8×8×8 k-mesh for the density of states): 15 s on 16 vCPUs (AMD EPYC).", "Our DFT code, r²SCAN+SOC single point with density of states (10 atoms, 4×4×4 k-mesh, 8×8×8 k-mesh for the density of states): 84 s on 16 vCPUs (AMD EPYC).", "Together these used 56 vCPU-minutes."]}}